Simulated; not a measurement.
{"formula": "AgInSeS", "space_group": "Cc", "property": "point defect", "of": {"defect": "Er on Ag's site"}, "method": {"name": "HSE06 supercell at one k-point, with the atoms held where r²SCAN+rVV10 left them after a search in PBEsol, and corrected for its size, with the 4f electrons of Er held in the core, as many as Er³⁺ has", "program": "VASP 6.6.1, with our DFT code for the band gap and the permittivities, and pydefect 0.10.1 for the correction", "known_error": "This sort of defect wasn't checked systematically, but donors' levels deeper than 0.1 eV were 0.3 eV from measured ones on average, and anion vacancies' 0.5 eV; any level at which the 4f shell of Er gains or loses an electron is missing, and so is any charge that needs one."}, "notes": ["Charges from +2 to 0 were calculated, in a supercell of 48 atoms whose images lie 11.1 Å apart. There, at one mean-value k-point, away from Γ, VASP relaxed eight defect structures with PBEsol, and then, with r²SCAN+rVV10, the best at each charge that the defect held. A relaxation stops, often at its first step in the second functional, once it is predicted to gain under 4 meV more in the first or 8 meV in the second, and that gain is counted. One that runs out of steps may have up to 50 meV left. The size correction (after Kumagai and Oba) uses a static permittivity of 10.2 to 11.0 by axis.", "Only the nearest neighbours are listed, so longer bonds may be left out.", "A shallow level's depth isn't the hybrid's own, since the model takes its mass and permittivity from the study in r²SCAN.", "The remaining notes are on the crystal's structure and ground state.", "r²SCAN+rVV10 puts Cu's and Ag's filled d levels too high, so such a compound's gap is typically 0.6 to 1.1 eV too narrow, and can close."], "caution": "Some of these results are doubtful; see the notes after them.", "values": {"host_band_gap_eV": 1.22, "stable_charges": [2, 1, 0], "further_charges_may_be_stable": true, "transition_levels": [{"charges": "+2/+1", "above_valence_band_eV": 1.16, "below_conduction_band_eV": 0.06, "kind": "shallow donor"}, {"charges": "+1/0", "above_valence_band_eV": 1.21, "below_conduction_band_eV": 0.01, "kind": "shallow donor"}]}, "structure": {"cell": {"a": 8.453, "b": 8.481, "c": 7.111, "beta": 126.01}, "sites": [["Ag", "4a", 0, 0.1519, 0], ["In", "4a", 0.0113, 0.3753, 0.504], ["Se", "4a", 0.1328, 0.1187, 0.746], ["S", "4a", 0.1329, 0.3884, 0.2602]], "relaxed_in": "r²SCAN+rVV10", "starting_structure": "a calculated one from the Open Quantum Materials Database"}, "ground_state": {"method": "r²SCAN+rVV10", "program": "our DFT code", "energy_above_hull_meV_per_atom": 5, "magnetic_order": "none"}, "notes_on_the_results": {"notes": ["VASP then ran HSE06 on two of the defect's structures and on the perfect cell, with the atoms held. Those are the states that were stable in r²SCAN or might become so, and the hybrid hasn't tested any other charge. The valence-band top is the perfect cell's highest level, moved by r²SCAN's step from its k-point to the true top, and the gap of 1.2 eV is HSE06's by our DFT code.", "As the Fermi level rises through the gap, the defect's charge goes from +2 to +1, then 0. (+2/+1) is shallow: no deeper state of its electron was found, and a hydrogen-like model with a calculated band mass of 0.12 free-electron masses binds it by roughly 0.06 eV. (+1/0) is shallow: no deeper state of its electron was found, and a hydrogen-like model with a calculated band mass of 0.12 free-electron masses binds it by roughly 0.015 eV. No negative state was found to be stable in the gap.", "Counting from the valence-band top, the study from r²SCAN+rVV10's energies, in the same gap, has (+2/+1) shallow, about 0.06 eV from the conduction-band bottom by a hydrogen-like model; (+1/0) shallow, about 0.015 eV from the conduction-band bottom by a hydrogen-like model.", "At a charge of +2, it has 2 S at 2.59 Å and 2 Se at 2.72 Å, where Ag had 2 S at 2.50 to 2.54 Å and 2 Se at 2.64 to 2.70 Å.", "In HSE06 some of the charge is in a band at a charge of +1, so that state is left out.", "The 4f electrons of Er are held in the core, so any band edge, level or trapping that they would bring is left out. No run was made at a negative charge, since the search stops where PBEsol shows no level of the defect's own for more electrons, so such a state isn't ruled out.", "These further numbers aren't settled. A state at a charge of +1 isn't counted, since some of the charge is in a band. If it is counted, then by HSE06's own states, at +2 and +1, (+2/+1) lies 0.45 eV inside the conduction band. The energy of so spread an electron depends on the cell. At its one k-point, the perfect crystal's lowest empty level lies 1.02 eV above the conduction-band bottom, and the electron gains up to 0.11 eV by exchange with itself."]}, "run_times": {"this_property": ["Our DFT code, r²SCAN single point, 2 runs (8 atoms): 11 s (48 k-points) and 23 s (200 k-points) on 4 vCPUs (AMD EPYC).", "Our DFT code, r²SCAN single point with band energies (8 atoms, 120 k-points, bands at 172 k-points): 20 s on 16 vCPUs (AMD EPYC).", "Our DFT code, r²SCAN single point with band energies, 2 runs (8 atoms): 12 s (100 k-points, bands at 4 k-points) and 19 s (120 k-points, bands at 5 k-points) on 4 vCPUs (AMD EPYC).", "Our DFT code, HSE06 single point with band energies (8 atoms, 75 k-points, bands at 1 k-point): 78 s on 16 vCPUs (AMD EPYC).", "Our DFT code, r²SCAN DFPT Γ-point phonons, permittivity and Born charges with their ground state (8 atoms, 200 k-points, further k-points of its own for the field's response): 2.6 min on 16 vCPUs (AMD EPYC).", "pydefect, finite-size charge corrections, 7 runs: 1 to 3 s each on 4 vCPUs, summing to 16 s.", "Its runs, timed or not, include those on the perfect crystal, and the semilocal search for the defect's structures."]}}